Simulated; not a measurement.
{"material": "Ccce AuSn₄(110) on Fm-3m PtSn₂(110)", "family": "joints between two conductors", "design": {"substrate": "PtSn2", "film": "AuSn4", "fit": 1}, "method": "One abrupt interface between two stoichiometric slabs in vacuum, at 0 K, with the film strained to the substrate. Each crystal was relaxed beforehand in r²SCAN+rVV10 in VASP. The learned potential PET-MAD ranked its faces and endings, and with D3 chose the arrangement, and but for a ferromagnet set the film's thinning and inner displacements and each slab's far face, which DFT holds as they are. r²SCAN+rVV10 in our DFT code (PAW, 480 eV, dipole correction) relaxed up to 6 Å on each side of the interface, and the same atoms of each slab alone, for up to three pairs of endings. The values are those of the pair with the highest work of separation less what its two cuts cost in the potential.", "check_against_measurements": {"summary": "The works were compared with published values for 30 pairs. The 6 pairs of solid elements, whose values rest on estimated surface energies, were 0.27 J/m² off (root mean square), but the 24 of a metal on a carbide, nitride or boride, mostly measured as liquid drops and then raised by 28% (the median by which the solid metals' calculated surface energies exceed their liquids' measured surface tensions), were 1.3 J/m² too high on average, and their differences hardly beat predicting none (1.15 against 1.26 J/m²). The work functions of 41 faces, nearly all of elements, were 0.31 eV off, and 0.11 eV too low on average. Works between other compounds, and the distance, are unchecked. About a fifth of the library was added after this comparison: most of its magnets, ordered alloys and semimetals, every crystal of over 24 atoms, and those with Pr, Nd or a noble gas.", "properties": {"work of separation": {"bar": "missed, with an error in a change of 1.18 J/m², against a bar of 0.45 and 1.44 for predicting no change", "least_change_taken_as_resolved": "1.45 J/m²"}, "contact potential": {"bar": "missed, with an error in a change of 0.41 eV, against a bar of 0.30 and 0.82 for predicting no change", "least_change_taken_as_resolved": "0.45 eV"}}}, "known_limit": "Where a line on other endings gives only their values, their warnings weren't printed. Such an ending may have a field, charge in its bands, next to no gap or rearranged atoms, as about half of those in a test of junctions did.", "warnings": ["Nothing tests whether the two crystals would react, or whether this interface could be grown. Other faces, endings or oxygen contents can give very different values."], "caution": "Some of these results are doubtful; see the notes after them.", "substrate": {"formula": "PtSn2", "space_group": "Fm-3m", "lattice_lengths_A": [6.455, 6.455, 6.455], "face": "(110)", "cells_in_the_ending": 1, "outer_planes_before_relaxing": "PtSn₂, PtSn₂ at 2.3 Å", "bare_work_function_eV": 4.6}, "film": {"formula": "AuSn4", "space_group": "Ccce", "lattice_lengths_A": [6.533, 11.803, 6.516], "face": "(110)", "cells_in_the_ending": 1, "outer_planes_before_relaxing": "Sn, AuSn at 1.6 Å, Sn at 1.9 Å, Sn at 2.9 Å", "bare_work_function_eV": 4.26}, "fit": "2 cells of AuSn₄(110) on 3 of PtSn₂(110), with [001] along [001], in 88.4 Å² and 104 atoms; the film is strained by +1.5% and −0.9% in the plane and −0.2% along its normal", "values": {"work_of_separation_J_per_m2": 1.13, "shortest_distance_across_A": 2.66, "contact_potential_eV": -0.34}, "standard_errors": {"work_of_separation_J_per_m2": 0.03, "contact_potential_eV": 0.03, "shortest_distance_across_A": 0.02}, "definitions": {"work_of_separation_J_per_m2": "The energy to part the interface into two relaxed slabs, with the film still strained.", "shortest_distance_across_A": "The shortest distance between an atom of the substrate and one of the film.", "contact_potential_eV": "The film's work function less the substrate's, on the bare faces that join.", "standard_errors": "Rough allowances for tied endings, a field in a slab or charge in r²SCAN's bands. They aren't statistical, and leave out the method's own error."}, "search": ["the learned potential PET-MAD, with D3's dispersion, relaxed 30 placings of 3 pairs of endings, and has a work of separation of 1.25 J/m² for this one", "PtSn₂ ends, before relaxing and in one cell of its face, in PtSn₂, PtSn₂ at 2.3 Å", "AuSn₄ ends, before relaxing and in one cell of its face, in Sn, AuSn at 1.6 Å, Sn at 1.9 Å, Sn at 2.9 Å"], "other_endings": ["in the same DFT with AuSn₄ ending in AuSn, Sn at 0.4 Å, Sn at 1.4 Å, Sn at 1.9 Å, which ranks 0.02 J/m² behind: contact potential −0.27 eV and work of separation 1.12 J/m²", "in the same DFT with AuSn₄ ending in Sn, AuSn at 1.1 Å, Sn at 1.4 Å, Sn at 2.3 Å, which ranks 0.02 J/m² behind: contact potential −0.29 eV and work of separation 1.08 J/m²", "another pair of endings ties with the first, in this ranking or in the potential's alone, so its values could have come first"], "bonding": "shortest distance across 2.66 Å (Sn–Pt, the film's atom first); contacts within 1.17 times their covalent radii and 0.7 Å of both atoms' shortest: Sn–Pt 4.5 per nm² at 2.66–2.85 Å, Au–Sn 2.3 per nm² at 2.87–3.10 Å, Sn–Sn 4.5 per nm² at 2.97–3.22 Å", "structure": {"cell_A": [[0.0, 6.455, 0.0], [-13.693, 0.0, 0.0], [0.0, 0.0, 40.32]], "symbols": "Pt Sn Sn Pt Sn Sn Pt Sn Sn Pt Sn Sn Pt Sn Sn Pt Sn Sn Pt Sn Sn Pt Sn Sn Pt Sn Sn Pt Sn Sn Pt Sn Sn Pt Sn Sn Pt Sn Sn Pt Sn Sn Pt Sn Sn Pt Sn Sn Pt Sn Sn Pt Sn Sn Sn Sn Au Sn Sn Sn Sn Au Sn Sn Sn Sn Au Sn Sn Sn Sn Au Sn Sn Sn Sn Au Sn Sn Sn Sn Au Sn Sn Sn Sn Au Sn Sn Sn Sn Au Sn Sn Sn Sn Au Sn Sn Sn Sn Au Sn Sn", "substrate_atoms": 54, "positions_from_the_learned_potential_A": [[-6.85, 3.23, 6.83], [-9.13, 4.87, 6.58], [-9.13, 1.59, 6.56], [-9.13, 0.0, 9.01], [-6.85, 1.59, 8.93], [-6.85, 4.87, 8.93], [-6.85, 3.23, 11.22], [-9.13, 4.84, 11.22], [-9.13, 1.61, 11.22], [-9.13, 0.0, 13.5], [-6.85, 1.61, 13.5], [-6.85, 4.84, 13.5], [-6.86, 3.18, 15.79], [-9.11, 4.78, 15.81], [-9.19, 1.54, 15.86], [-9.06, 6.26, 18.1], [-6.85, 1.49, 18.02], [-6.7, 4.71, 18.19], [-2.29, 3.23, 6.83], [-4.57, 4.87, 6.58], [-4.57, 1.59, 6.56], [-4.56, 0.0, 9.01], [-2.28, 1.59, 8.93], [-2.28, 4.87, 8.93], [-2.28, 3.23, 11.22], [-4.56, 4.84, 11.22], [-4.56, 1.61, 11.22], [-4.56, 0.0, 13.5], [-2.28, 1.61, 13.5], [-2.28, 4.84, 13.5], [-2.28, 3.26, 15.76], [-4.59, 4.82, 15.75], [-4.53, 1.64, 15.76], [-4.53, 0.02, 17.93], [-2.27, 1.7, 18.15], [-2.26, 4.97, 17.98], [-11.41, 3.23, 6.83], [-0.0, 4.87, 6.58], [-0.0, 1.59, 6.56], [-0.0, 0.0, 9.01], [-11.41, 1.59, 8.93], [-11.41, 4.87, 8.93], [-11.41, 3.23, 11.22], [0.0, 4.84, 11.22], [0.0, 1.61, 11.22], [0.0, 0.0, 13.5], [-11.41, 1.61, 13.5], [-11.41, 4.84, 13.5], [-11.39, 3.23, 15.76], [-13.66, 4.86, 15.76], [-0.01, 1.69, 15.71], [-13.69, 0.11, 17.87], [-11.52, 1.77, 18.18], [-11.47, 4.89, 18.15], [-7.59, 6.09, 33.76], [-5.71, 3.86, 32.71], [-7.63, 1.91, 32.16], [-2.57, 4.09, 32.3], [-3.19, 0.6, 31.49], [-6.44, 6.17, 30.85], [-6.94, 3.2, 29.8], [-2.09, 5.2, 29.57], [-3.95, 2.98, 29.51], [-4.47, 6.29, 28.51], [-8.02, 0.93, 27.95], [-1.71, 4.13, 26.98], [-3.61, 1.97, 26.79], [-5.52, 4.14, 26.6], [-6.05, 0.91, 25.65], [-2.84, 6.26, 25.05], [-3.25, 3.08, 24.12], [-5.26, 5.09, 24.04], [-7.12, 3.0, 23.46], [-7.33, 0.03, 22.7], [-4.76, 0.84, 20.5], [-4.79, 4.45, 21.36], [-6.83, 2.79, 20.58], [-2.04, 3.6, 20.61], [-8.89, 4.84, 20.55], [-0.74, 6.09, 33.76], [-12.56, 3.86, 32.71], [-0.78, 1.91, 32.16], [-9.42, 4.09, 32.3], [-10.03, 0.6, 31.49], [-13.29, 6.17, 30.85], [-0.1, 3.2, 29.8], [-8.94, 5.2, 29.57], [-10.79, 2.98, 29.51], [-11.32, 6.29, 28.51], [-1.17, 0.93, 27.95], [-8.55, 4.13, 26.98], [-10.46, 1.97, 26.79], [-12.37, 4.14, 26.6], [-12.9, 0.91, 25.65], [-9.4, 6.35, 25.05], [-10.04, 3.05, 24.15], [-11.84, 5.24, 24.09], [-0.24, 3.36, 24.04], [-2.38, 0.72, 22.26], [-11.3, 0.91, 22.39], [-11.78, 4.18, 21.38], [-13.65, 2.1, 21.61], [-9.35, 1.54, 20.24], [-0.13, 6.06, 20.46]], "relaxed_positions_A": [[-6.85, 3.23, 6.83], [-9.13, 4.87, 6.58], [-9.13, 1.59, 6.56], [-9.13, 0.0, 9.01], [-6.85, 1.59, 8.93], [-6.85, 4.87, 8.93], [-6.85, 3.23, 11.22], [-9.13, 4.84, 11.22], [-9.13, 1.61, 11.22], [-9.13, 0.0, 13.5], [-6.85, 1.61, 13.5], [-6.85, 4.84, 13.5], [-6.87, 3.18, 15.75], [-9.11, 4.79, 15.82], [-9.19, 1.52, 15.87], [-9.05, 6.25, 18.11], [-6.86, 1.51, 18.04], [-6.71, 4.71, 18.18], [-2.29, 3.23, 6.83], [-4.57, 4.87, 6.58], [-4.57, 1.59, 6.56], [-4.56, 0.0, 9.01], [-2.28, 1.59, 8.93], [-2.28, 4.87, 8.93], [-2.28, 3.23, 11.22], [-4.56, 4.84, 11.22], [-4.56, 1.61, 11.22], [-4.56, 0.0, 13.5], [-2.28, 1.61, 13.5], [-2.28, 4.84, 13.5], [-2.28, 3.26, 15.75], [-4.59, 4.83, 15.75], [-4.53, 1.64, 15.77], [-4.55, 0.02, 17.92], [-2.27, 1.7, 18.16], [-2.28, 4.97, 18.0], [-11.41, 3.23, 6.83], [-0.0, 4.87, 6.58], [-0.0, 1.59, 6.56], [-0.0, 0.0, 9.01], [-11.41, 1.59, 8.93], [-11.41, 4.87, 8.93], [-11.41, 3.23, 11.22], [0.0, 4.84, 11.22], [0.0, 1.61, 11.22], [0.0, 0.0, 13.5], [-11.41, 1.61, 13.5], [-11.41, 4.84, 13.5], [-11.39, 3.23, 15.74], [-13.66, 4.87, 15.79], [-0.0, 1.67, 15.75], [-13.7, 0.1, 17.93], [-11.52, 1.77, 18.21], [-11.45, 4.87, 18.16], [-7.52, 6.06, 33.81], [-5.65, 3.83, 32.77], [-7.57, 1.88, 32.22], [-2.5, 4.06, 32.35], [-3.12, 0.57, 31.54], [-6.38, 6.14, 30.9], [-6.88, 3.17, 29.85], [-2.03, 5.17, 29.63], [-3.88, 2.95, 29.57], [-4.4, 6.26, 28.56], [-7.95, 0.9, 28.01], [-1.64, 4.1, 27.03], [-3.55, 1.94, 26.85], [-5.46, 4.11, 26.66], [-5.99, 0.88, 25.7], [-2.78, 6.28, 25.08], [-3.16, 3.14, 24.19], [-5.23, 5.1, 24.07], [-7.06, 2.96, 23.55], [-7.39, 0.03, 22.76], [-4.75, 0.89, 20.49], [-4.87, 4.53, 21.37], [-6.84, 2.78, 20.61], [-2.15, 3.6, 20.63], [-8.84, 4.84, 20.59], [-0.68, 6.06, 33.81], [-12.49, 3.83, 32.77], [-0.72, 1.88, 32.22], [-9.35, 4.06, 32.35], [-9.97, 0.57, 31.54], [-13.22, 6.14, 30.9], [-0.03, 3.17, 29.85], [-8.87, 5.17, 29.63], [-10.73, 2.95, 29.57], [-11.25, 6.26, 28.56], [-1.11, 0.9, 28.01], [-8.49, 4.1, 27.03], [-10.39, 1.94, 26.85], [-12.3, 4.11, 26.66], [-12.83, 0.88, 25.7], [-9.35, 6.32, 25.13], [-10.01, 3.0, 24.18], [-11.76, 5.24, 24.15], [-0.14, 3.32, 24.05], [-2.37, 0.82, 22.29], [-11.34, 0.97, 22.43], [-11.74, 4.25, 21.45], [-13.64, 2.16, 21.53], [-9.36, 1.51, 20.27], [-0.19, 6.0, 20.53]], "largest_force_eV_per_A": 0.024}, "notes_on_the_results": {"warnings": ["The interface has rearranged, moving an atom of Sn in AuSn₄ by 3.5 Å. The work includes that, and another search could end elsewhere."]}, "run_times": ["structure search with the learned potential PET-MAD and D3 (104 atoms): 196 s on 16 vCPUs (AMD EPYC).", "r²SCAN+rVV10 relaxation of a slab in our DFT code, 7 runs (50 to 104 atoms): 62 to 1,280 s each on 16 vCPUs (AMD EPYC, Intel Xeon).", "r²SCAN+rVV10 single point of a slab in our DFT code, 7 runs (50 to 104 atoms): 47 to 227 s each on 16 vCPUs (AMD EPYC)."]}